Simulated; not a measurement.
{"formula": "CeAuSb", "space_group": "P6_3/mmc", "property": "Mössbauer parameters", "of": {"nucleus": "121Sb"}, "method": {"name": "r²SCAN+rVV10", "program": "dft", "known_error": "In our tests its isomer shifts missed 16 measured ones by 0.5 mm/s on average, and its quadrupole couplings missed 83 measured ones of various elements, three of them Sb's, by 10% in the median."}, "notes": ["The parameters are for atoms at rest. Velocities are for the γ ray of 37.13 keV. The coupling is eQVzz, for the ground level's tabulated quadrupole moment Q of −543 mb (Stone, IAEA, INDC(NDS)-0833, 2021).", "The hyperfine field rests on the calculated magnetic order, leaves out its orbital and dipolar parts, and isn't given as a value. At Sb in Pd₂MnSb it was 15% too large (Phys. Rev. C 13, OSTI 7362589).", "The isomer shift is against InSb, from the density at the nucleus by a straight line that is fitted to the measured shifts of 16 sites. In our tests that line put InSb itself at +0.47 mm/s, and not at zero. How well it ranks similar crystals hasn't been tested.", "Spin–orbit coupling is left out, which can move the gradients at and beside Ce, Au and Sb. In our tests it moved some heavy elements' by next to nothing, and Bi's in Bi₂Se₃ by over half.", "The gradients are those of the magnetic state, whose order, uneven filling of the orbitals or slight distortion can give a site a gradient or an asymmetry that the structure's symmetry forbids.", "A range runs over a site's atoms, which the magnetic state makes differ.", "The remaining notes are on the crystal's structure and ground state.", "r²SCAN leaves the 4f electron of trivalent Ce at the Fermi level, which can make an insulator a metal. A partly filled 4f shell has several states in r²SCAN, and a calculation can end in one that is up to 0.1 eV per atom above the lowest.", "r²SCAN+rVV10 can give a metal moments that are too large, or that the real one lacks, and can choose the wrong order."], "caution": "The crystal's structure or ground state is in some doubt; see the notes after the results.", "structure": {"cell": {"a": 4.631, "c": 16.825}, "sites": [["Ce", "2a", 0, 0, 0], ["Ce", "2b", 0, 0, 0.25], ["Au", "4f", "1/3", "2/3", 0.1621], ["Sb", "4f", "1/3", "2/3", 0.6109]], "relaxed_in": "r²SCAN+rVV10", "starting_structure": "a measured one from the Crystallography Open Database"}, "values": {"sites": {"Sb": {"isomer_shift_mm_per_s": 1.22, "quadrupole_coupling_mm_per_s": {"from": 4.91, "to": 5.22}, "Vzz_1e21_V_per_m2": {"from": -11.9, "to": -11.2}, "asymmetry": 0.0, "Vzz_axis": "along c", "contact_hyperfine_field_T": null}}}, "ground_state": {"method": "r²SCAN+rVV10", "program": "dft", "energy_above_hull_meV_per_atom": 0, "magnetic_order": "antiferromagnetic", "kind_of_order_is_decided_in_this_method": false}, "notes_on_the_results": {"notes": ["At Sb the calculation gives a contact hyperfine field of size 1.2 to 2.2 T.", "By Löwdin's projections, Sb's valence shell holds 1.58 s and 3.85 p electrons, of which the p orbital along the axis of Vzz holds 1.32 electrons, and the two across it 1.26 each on average. These counts move charge from anions to cations, so they compare only between sites with like neighbours, and to about 0.03 electron. In our tests an imbalance of under 0.2 electron followed the gradient poorly. In a few test crystals an s electron was worth about −19 mm/s of shift, and a p electron +1.", "The remaining notes are on the crystal's structure and ground state.", "Learned potentials relaxed some other structures of this formula and put them higher, and DFT didn't calculate them, so one may still be lower.", "The magnetic order is undecided, since the lowest states are too close to rank with confidence.", "The ground state's bands, in r²SCAN+rVV10, touch or overlap only slightly, and that functional can close a real gap."]}, "run_times": {"this_property": ["r²SCAN+rVV10 single point with electric field gradients (24 atoms, 324 k-points, spin-polarised): 22 min on 16 vCPUs (AMD EPYC).", "r²SCAN+rVV10 single point with electric field gradients (24 atoms, 162 k-points, spin-polarised): 15 min on 32 vCPUs (AMD EPYC).", "r²SCAN+rVV10 single point (24 atoms, 162 k-points, spin-polarised): 15 min on 32 vCPUs (AMD EPYC).", "Together these used 22 vCPU-hours."]}}